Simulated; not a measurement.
{"formula": "BaNb2O6", "space_group": "Pbam", "property": "point defect", "of": {"defect": "interstitial O"}, "method": {"name": "r²SCAN supercell at one k-point, searched from several starting structures in PBEsol, relaxed in VASP, given its energies by single points in our DFT code, corrected for its size, and set against HSE06's band edges", "program": "VASP 6.6.1 for the supercells' structures, with our DFT code for their energies, our DFT code for the band edges and the permittivity, and pydefect 0.10.1 for the correction", "known_error": "This sort of defect wasn't checked systematically, but donors' levels deeper than 0.1 eV were 0.4 eV from measured ones on average, and anion vacancies' 0.6 eV; formation energies were 0.5 eV off for Schottky and Frenkel pairs, nearly all in halides, and a like calculation of neutral oxygen vacancies was 0.8 eV off. All those tests but the oxygen vacancies' had VASP's energies for the supercells, and not our DFT code's. The cells weren't relaxed again in our DFT code, which would usually change the energies only slightly. A capture's relaxation and emission peak are more sensitive to that."}, "notes": ["Charges from +2 to −2 were calculated, in a supercell of 72 atoms whose images lie 9.9 Å apart. There, at one mean-value k-point, away from Γ, VASP relaxed 16 defect structures with PBEsol, and then, with r²SCAN, the best at each charge that the defect held. A relaxation stops, often at its first step in the second functional, once it is predicted to gain under 4 meV more in the first or 8 meV in the second, and that gain is counted. One that runs out of steps may have up to 50 meV left. The size correction (after Kumagai and Oba) uses a static permittivity of 17 to over 200 by axis.", "Each charge's spin was chosen in PBEsol, at a k-point that splits degenerate levels, so a higher one may be the true one. Only its likeliest places were calculated, so a lower one may have been missed. Only the nearest neighbours are listed, so longer bonds may be left out. In such a compound of Nb, HSE06's gap may be too wide as well as too narrow, and the levels' depths err with it. The edges' error also passes into the formation energies of charged states, and of those with a shallow or localised carrier.", "The remaining notes are on the crystal's structure and ground state.", "A measured crystal that otherwise matches it is reported with a distortion to a lower symmetry, which the calculated one lacks.", "In a wide-gap oxide of Ti, V, Nb, Ta, Mo or W, the gap in r²SCAN is typically 0 to 15% below the measured edge of absorption, by our tests."], "values": {"host_band_gap_eV": 4.08, "stable_charges": [2, 0, -2], "transition_levels": [{"charges": "+2/0", "above_valence_band_eV": 1.21, "below_conduction_band_eV": 2.87}, {"charges": "0/-2", "above_valence_band_eV": 2.16, "below_conduction_band_eV": 1.92}], "formation_energy_with_fermi_level_at_valence_band_top_eV": {"+2": -0.04, "+1": 1.36, "0": 2.38, "-1": 4.9, "-2": 6.7}, "formation_energy_with_fermi_level_in_mid_gap_eV": 2.38, "growth_for_these_energies": {"favours_the_defect": "most", "chemical_potentials_from_elements_at_0_K_eV": {"O": -1.1}, "in_equilibrium_with": ["O₂ gas at 1000 K and 1 bar"]}, "opposite_growth": {"chemical_potentials_from_elements_at_0_K_eV": {"O": -3.9}, "in_equilibrium_with": ["solid BaNb₈O₁₄ from the Materials Project", "solid Ba₉Nb₁₀O₃₀ from the Materials Project"], "adds_to_formation_energy_eV": 2.8}, "capture_of_a_carrier": {"charge_before": -1, "captures": "electron", "zero_phonon_line_eV": 2.29, "relaxation_energy_eV": 1.39, "mean_phonon_energy_meV": 59, "huang_rhys_factor": 23.5, "classical_barrier_to_nonradiative_capture_eV": 0.14, "emission_peak_if_radiative_eV": 0.89, "emission_width_at_300_K_eV": 0.75}}, "structure": {"cell": {"a": 6.13, "b": 10.47, "c": 3.897}, "sites": [["Ba", "2a", 0, 0, 0], ["Nb", "4h", 0.0447, 0.3483, 0.5], ["O", "4g", 0.0925, 0.3483, 0], ["O", "4h", 0.1136, 0.8048, 0.5], ["O", "4h", 0.1955, 0.5397, 0.5]], "relaxed_in": "r²SCAN", "starting_structure": "a measured one from the Crystallography Open Database"}, "ground_state": {"method": "r²SCAN", "program": "our DFT code", "energy_above_hull_meV_per_atom": 0, "magnetic_order": "none"}, "notes_on_the_results": {"notes": ["Aligned by the mean electrostatic potential, HSE06's valence-band top lies 0.71 eV below r²SCAN's, and its conduction-band bottom 0.34 eV above r²SCAN's, whose gap is 3.04 eV with the supercell's settings. Unless it is said below, a deep level stays put while those edges move, so its depth changes by that edge's shift.", "The formation energies and levels are from single points in our DFT code with r²SCAN, at the same k-point, on the structures that VASP relaxed: the perfect cell's and the defect's at charges of +2, +1, 0, −1 and −2. The elements' energies are our DFT code's too, as the chemical potentials are. The structures, the spins, the orbitals that decide which states count and the relaxation that follows a capture are VASP's. So are r²SCAN's own gap and band edges above, and the energy by which the perfect crystal traps a carrier, which therefore compares only roughly with the energies here.", "The level (+2/0) takes more than one electron at once (negative U), and there the charge +1 lies 0.19 eV higher. The level (0/−2) takes more than one electron at once (negative U), and there the charge −1 lies 0.36 eV higher.", "At a charge of −2, it has 2 Nb at 1.99 to 2.03 Å, 2 O at 2.35 to 2.39 Å and 1 Ba at 2.62 Å. At a charge of 0, it has 1 O at 1.49 Å, and 2 O atoms have moved 0.6 to 0.8 Å away from it. At a charge of +2, it has 2 O at 1.46 Å, and one O atom has moved 0.9 Å towards it.", "From its element at 0 K, whatever else that would form, it costs 1.10 eV less.", "At a charge of −1 the defect can capture an electron from the conduction-band bottom, which frees 2.29 eV. The atoms then move, by 3.4 amu^½ Å in mass-weighted distance, and give 1.39 eV to phonons, so the emission peaks at 0.89 eV. Of that relaxation, 0.37 eV is the correction for the cell's size, mostly for the ions' polarisation beyond it. The motion and its forces are only those within the cell. By the forces that set off that motion, the phonons' mean energy is 59 meV, and so the Huang–Rhys factor is 24. That makes the band 0.68 eV wide at half its height in the cold, and 0.75 eV at 300 K. The two states' parabolas cross 0.14 eV up, which is the classical barrier to capture without light. Any error in HSE06's gap passes into these energies. This capture is at the level (−1/−2), 1.79 eV above the valence-band top and 2.29 eV below the conduction-band bottom. That isn't among the levels above, since the state at a charge of −1 misses being stable by 0.36 eV where it comes nearest. In that state, with one unpaired electron and 58% of the atoms' spin on one O, it has 2 Nb at 2.11 to 2.15 Å, 4 O at 2.14 to 2.52 Å and 1 Ba at 2.65 Å. Stiff modes rule the phonons' mean energy, so the Huang–Rhys factor is a lower bound. The electron is taken from its band's edge, though by this method it first traps itself in this crystal, by perhaps 0.20 eV, which would lower the zero-phonon line by as much. In our tests in GaN, this method's emission peaks were 0.15 to 0.9 eV too low.", "O₂ is taken as no richer than at 1000 K and 1 bar, and all else is at 0 K. With the Fermi level less than 0.02 eV above the valence-band top, or less than 0.73 eV below the conduction-band bottom, its energy is below zero, so it would form until it had pushed the Fermi level back.", "The remaining notes are on the crystal's structure and ground state.", "The crystal's relaxation began in space group P2_1/c with 18 atoms in the primitive cell, and ended within 0.03 Å of the higher symmetry of space group Pbam."]}, "run_times": {"this_property": ["Our DFT code, r²SCAN single point, 7 runs: from 12 s (18 atoms, 36 k-points) to 44 s (73 atoms, 1 k-point, spin-polarised, charged cell) on 4 vCPUs, summing to 3.2 min.", "Our DFT code, r²SCAN single point (18 atoms, 150 k-points): 9 s on 16 vCPUs (AMD EPYC).", "Our DFT code, HSE06 single point with band energies (18 atoms, 30 k-points, bands at 3 k-points): 81 s on 16 vCPUs (Intel Xeon).", "Our DFT code, r²SCAN single point with band energies (18 atoms, 84 k-points, bands at 4 k-points): 15 s on 4 vCPUs (AMD EPYC).", "Our DFT code, r²SCAN DFPT Γ-point phonons, permittivity and Born charges with their ground state (18 atoms, 36 k-points, 36-point k-mesh for the density and further k-points of its own for the field's response): 37 s on 16 vCPUs (AMD EPYC).", "Our DFT code, r²SCAN DFPT Γ-point phonons with their ground state (18 atoms, 150 k-points): 2.1 min on 16 vCPUs (Intel Xeon).", "pydefect, finite-size charge corrections, 17 runs: 2 to 4 s each on 4 vCPUs, summing to 52 s.", "Its runs, timed or not, include those on the perfect crystal, and any on an element, but not those behind its hull of competing phases."]}}